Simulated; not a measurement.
{"formula": "Sr2ZnO2Cl2", "space_group": "I4/mmm", "property": "effective masses", "method": {"name": "r²SCAN without spin–orbit coupling or phonons, as the bare bands' conductivity masses, averaged over each edge's carriers at 300 K", "program": "The DFT code and BoltzTraP2 26.3.1", "known_error": "In our tests against HSE06 with spin–orbit coupling, r²SCAN's mean masses were 8% off for the electrons of 12 semiconductors and 13% off for the holes of nine, which were mostly too light."}, "notes": ["A carrier's mass is the harmonic mean over directions.", "The distance to the next band is the least at one k-point, among the states within 0.1 eV of the edge.", "Values are capped at 50 mₑ. A heavier mass is only rough, and the interpolation's noise can make it far too light.", "Coordinates of k are in the reciprocal axes of the conventional cell.", "The remaining notes are on the crystal's structure and ground state.", "The gap of an oxide of Zn, Cd, In or tetravalent Sn in r²SCAN is often half the real one."], "values": {"electron_mass_mₑ": 0.42, "electron_masses_by_direction_mₑ": {"in the ab plane": 0.34, "along c": 0.89}, "electron_density_of_states_mass_mₑ": 0.44, "effective_density_of_conduction_states_at_300_K_per_cm3": 7.3e+18, "conduction_bottom_at": "Γ", "distance_to_the_next_conduction_band_eV": 0.92, "hole_mass_mₑ": 0.74, "hole_masses_by_direction_mₑ": {"in the ab plane": 0.49, "along c": "over 50"}, "hole_density_of_states_mass_mₑ": 2.0, "effective_density_of_valence_states_at_300_K_per_cm3": 6.9e+19, "valence_top_at": "zone-boundary point k = (0.5, 0.5, 0)", "distance_to_the_next_valence_band_eV": 1.49}, "structure": {"cell": {"a": 4.062, "c": 15.306}, "sites": [["Sr", "4e", 0, 0, 0.3932], ["Zn", "2a", 0, 0, 0], ["O", "4c", 0, 0.5, 0], ["Cl", "4e", 0, 0, 0.1812]], "relaxed_in": "r²SCAN", "starting_structure": "a calculated one, made by putting other elements into a structure from the Materials Project or the Crystallography Open Database and relaxing it with the learned potential PET-OMat"}, "ground_state": {"method": "r²SCAN", "program": "dft", "energy_above_hull_meV_per_atom": 11, "magnetic_order": "none"}, "notes_on_the_results": {"notes": ["Holes, whose edge lies at the zone-boundary point k = (0.5, 0.5, 0): 0.49 mₑ in the ab plane and over 100000 along c, with a harmonic mean of 0.74. Their density-of-states mass, with all bands and valleys, is 1.96 mₑ. At the edge's own wavevector, the next band lies 1.55 eV lower. Among the states within 0.1 eV of the edge, that vertical distance falls to about 1.49 eV."]}, "run_times": {"this_property": ["r²SCAN single point with band energies, 5 runs (7 atoms, 64 k-points): from 5 s (bands at 1 k-point) to 15 s (bands at 204 k-points) on 4 vCPUs (Intel Xeon), summing to 57 s.", "r²SCAN single point with band energies, 2 runs (7 atoms, 64 k-points, bands at 320 k-points): 8 to 10 s each on 16 vCPUs (Intel Xeon).", "BoltzTraP2, band interpolation and Boltzmann transport (7 atoms, 2 bands, 378 irreducible k-points): 13 s on 4 vCPUs (AMD EPYC).", "Together these used 9.5 vCPU-minutes."]}}